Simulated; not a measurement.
{"formula": "Cd2GeO4", "space_group": "Pnma", "property": "relaxed structure and ground state", "method": {"name": "RPBE", "program": "dft", "in_general": "The crystal is relaxed with density functional theory in a plane-wave PAW code, using RPBE, a GGA functional, with spin. DFT starts from a learned potential's guess (PET-MAD or PET-OMat) where that lies near the starting structure, and from the starting structure too where the guess goes far. A few collinear magnetic orders are tried wherever a moment survives, and the relaxation keeps the starting symmetry unless such an order lowers it. All this is at 0 K, for perfectly ordered crystals, without zero-point energy, spin–orbit coupling, a Hubbard U or long-range dispersion forces."}, "structure": {"cell": {"a": 11.56, "b": 6.764, "c": 5.33}, "sites": [["Cd", "4a", 0, 0, 0], ["Cd", "4c", 0.2195, 0.25, 0.4906], ["Ge", "4c", 0.4027, 0.25, 0.9316], ["O", "4c", 0.0464, 0.25, 0.7116], ["O", "4c", 0.403, 0.25, 0.265], ["O", "8d", 0.1636, 0.5399, 0.2801]], "relaxed_in": "RPBE", "starting_structure": "a measured one from the Crystallography Open Database", "before_relaxation": {"space_group": "Pnma", "cell": {"a": 11.12, "b": 6.57, "c": 5.19}, "sites": [["Cd", "4a", 0, 0, 0], ["Cd", "4c", 0.221, 0.25, 0.478], ["Ge", "4c", 0.4, 0.25, 0.93], ["O", "4c", 0.041, 0.25, 0.706], ["O", "4c", 0.4, 0.25, 0.254], ["O", "8d", 0.164, 0.528, 0.276]]}}, "values": {"volume_Å3_per_atom": 14.88, "density_g_per_cm3": 5.76, "formation_energy_eV_per_atom": -1.246, "band_gap_eV": 1.15, "least_direct_gap_eV": 1.15, "magnetic_order": "none"}, "measured": ["Measured at an unlisted temperature: a = 11.120 Å, b = 6.570 Å and c = 5.190 Å (Kristallografiya 17, 217, 1972; COD 1525661). The relaxed volume is 9.9% larger. In the measured cell, the relaxed fractional coordinates put every atom within 0.09 Å of its measured place."], "notes_on_the_results": {"notes": ["Relaxed Cd₂GeO₄: space group Pnma, 28 atoms in the primitive cell, 14.88 Å³ per atom, 5.76 g/cm³", "Neighbours: Cd1 has 6 O (2 at 2.35, 2 at 2.38 and 2 at 2.42 Å) [CdO₆ octahedron, angles 72 to 108°]. Cd2 has 6 O at 2.32 to 2.50 Å [CdO₆ octahedron, angles 69 to 113°]. Ge has 4 O (1 at 1.78, 2 at 1.81 and 1 at 1.83 Å) [GeO₄ tetrahedron, angles 101 to 117°]. O1 has 1 Ge at 1.83 Å and 3 Cd (1 at 2.32 and 2 at 2.35 Å). O2 has 1 Ge at 1.78 Å and 3 Cd (2 at 2.38 and 1 at 2.44 Å). O3 has 1 Ge at 1.81 Å and 3 Cd (1 at 2.35, 1 at 2.42 and 1 at 2.50 Å). The shortest Cd–Ge distance is 3.07 Å and Cd–Cd 3.38 Å.", "Formation energy: −1.246 eV per atom, from hcp Cd (space group P6_3/mmc), Ge (space group Fd-3m) and O₂ molecules.", "Magnetism: no moments survive from a start with parallel spins.", "Band gap (RPBE): 1.15 eV, direct, at Γ."]}, "run_times": {"this_calculation": ["The learned potential PET-MAD, first guess at the structure, which DFT may not use (28 atoms): 11 s on 4 vCPUs (AMD EPYC).", "RPBE single point, 2 runs (28 atoms): 32 s (24 k-points, spin-polarised) and 35 s (108 k-points) on 4 vCPUs (Intel Xeon).", "RPBE relaxation (28 atoms, 24 k-points, 7 steps): 31 s on 4 vCPUs (Intel Xeon).", "RPBE single point with band energies (28 atoms, 24 k-points, bands at 62 k-points): 8 s on 16 vCPUs (AMD EPYC).", "RPBE single point with band energies (28 atoms, 24 k-points, bands at 14 k-points): 10 s on 4 vCPUs (AMD EPYC).", "Together these used 10 vCPU-minutes."]}}